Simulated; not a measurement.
{"formula": "Li4Y3MnSe8", "space_group": "R-3m", "property": "relaxed structure and formation energy", "method": {"name": "r²SCAN", "program": "dft", "known_error": "On magnetic metals in our tests, it missed measured formation enthalpies by 0.08 eV per atom and volumes by 2% on average. Its competing phases and elements may have used any of our builds. Put on one zero, their energies agreed within 0.13 meV per atom in nine of ten, but about one magnetic run in fifty ended in another state."}, "notes": ["A learned potential took the relaxation's first steps, and DFT finished it. No distortion of lower symmetry was looked for, except any that an order of spins or orbitals brings, so the crystal may be unstable against one.", "The hull is built from a list of measured and predicted phases of these elements, in the same method. Most of those were relaxed by a learned potential and then loosely by DFT, which in a few left the potential's cell as it was.", "In our tests the cohesive energies of 22 transition metals missed by 0.4 eV per atom on average, and a compound carries its elements' errors in proportion.", "The states at the Fermi level are averaged over about 0.1 eV.", "A label such as Li1 counts that element's sites, in the structure's order.", "Our list of phases has no other structure of this formula, so none was compared.", "Without a U, r²SCAN can turn an insulating sulfide or selenide with moments into a metal, as r²SCAN did GaV₄S₈ in our tests, though most such metals had no gap in HSE06 either.", "r²SCAN can give a metal moments that are too large, or that the real one lacks, and can choose the wrong order."], "caution": "Some of these results are doubtful; see the notes after them.", "values": {"formation_energy_eV_per_atom": -1.691, "energy_above_hull_meV_per_atom": 36, "cohesive_energy_eV_per_atom": 4.32, "band_gap_eV": 0.0, "states_at_fermi_level_per_eV_per_atom": 0.16, "unenhanced_sommerfeld_coefficient_mJ_per_K2_per_mol_of_atoms": 0.38, "density_g_per_cm3": 4.59, "volume_Å3_per_atom": 22.18, "magnetic_order": "ferromagnetic", "kind_of_order_is_decided_in_this_method": true, "net_moment_μB_per_formula_unit": 4.0, "dimensions_of_bonding": 3, "is_polar": false, "nearest_neighbours_Å": {"Mn–Se": 2.7, "Li–Se": 2.77, "Y–Se": 2.83}, "neighbours": {"Li1": "6 Se at 2.92 Å [LiSe₆ octahedron]", "Li2": "6 Se (4 at 2.77 and 2 at 2.79 Å) [LiSe₆ octahedron, angles 86 to 94°]", "Y": "6 Se (2 at 2.83 and 4 at 2.85 Å) [YSe₆ octahedron, angles 85 to 95°]", "Mn": "6 Se at 2.70 Å [MnSe₆ octahedron]", "Se1": "3 Li at 2.79 Å and 3 Y at 2.83 Å", "Se2": "1 Mn at 2.70 Å, 3 Li (2 at 2.77 and 1 at 2.92 Å) and 2 Y at 2.85 Å"}, "shortest_distances_of_other_pairs_Å": {"Li–Y": 3.96, "Li–Mn": 3.96, "Li–Li": 3.99, "Y–Y": 3.99, "Y–Mn": 3.99}, "lowest_mixture_of_other_formulas": [{"formula": "LiYSe2", "space_group": "R-3m", "share_of_atoms": 0.75, "formation_energy_eV_per_atom": -1.961, "structure_is_from": "the Materials Project"}, {"formula": "Li2Se", "space_group": "Fm-3m", "share_of_atoms": 0.094, "formation_energy_eV_per_atom": -1.429, "structure_is_from": "the Materials Project"}, {"formula": "MnSe2", "space_group": "P-3m1", "share_of_atoms": 0.094, "formation_energy_eV_per_atom": -0.675, "structure_is_by_analogy": true}, {"formula": "MnSe", "space_group": "F-43m", "share_of_atoms": 0.062, "formation_energy_eV_per_atom": -0.94, "structure_is_from": "the Materials Project"}], "energy_above_that_mixture_meV_per_atom": 36}, "structure": {"cell": {"a": 7.978, "c": 19.315}, "sites": [["Li", "3a", 0, 0, 0], ["Li", "9e", 0.5, 0, 0], ["Y", "9d", 0.5, 0, 0.5], ["Mn", "3b", 0, 0, 0.5], ["Se", "6c", 0, 0, 0.2515], ["Se", "18h", 0.158, 0.842, 0.5823]], "relaxed_in": "r²SCAN", "before_relaxation": {"source": "a calculated one from the Alexandria database", "space_group": "R-3m", "cell": {"a": 7.985, "c": 19.391}, "sites": [["Li", "3a", 0, 0, 0], ["Li", "9e", 0.5, 0, 0], ["Y", "9d", 0.5, 0, 0.5], ["Mn", "3b", 0, 0, 0.5], ["Se", "6c", 0, 0, 0.2522], ["Se", "18h", 0.1569, 0.8431, 0.5824]]}}, "notes_on_the_results": {"notes": ["Through its 6 Se, Li1 shares edges with 6 Li and 6 Y, and corners with 6 Mn. Through its 6 Se, Li2 shares edges with 6 Li, 4 Y and 2 Mn, and corners with 6 Y. Through its 6 Se, Y shares edges with 6 Li, 4 Y and 2 Mn, and corners with 6 Li. Through its 6 Se, Mn shares edges with 6 Li and 6 Y, and corners with 6 Li.", "The formation energy is relative to bcc Li, hcp Y (ferromagnetic in r²SCAN, unlike the real metal; the moments lower that metal by about 40 meV per Y atom), antiferromagnetic δ-Mn (lower in r²SCAN than its usual form) and trigonal Se.", "The MnSe₂ in the mixture lies 46 meV per atom below a measured form, which is in space group Pa-3 (COD 1010097).", "The MnSe in the mixture lies 40 meV per atom below its usual form, which is in space group Fm-3m (COD 1541251).", "The Mn ions lie on a symmetry axis and, by a rough count from the net moment, may have their d level partly filled. Uniform strains that split it led to no clearly lower state, but no run started from a Jahn–Teller distortion that alternates from ion to ion. So r²SCAN could have missed a gap that needs such a distortion, or an order of the orbitals or charges.", "Its Fermi level lies about 0.5 eV below a gap of about 1.1 eV, with 1 hole between them for every 16 atoms."]}, "run_times": {"relaxation_and_ground_state": ["The learned potential PET-OMat, first guess at the structure, which DFT may not use (16 atoms): 8 s on 4 vCPUs (Intel Xeon).", "r²SCAN single point, 2 runs (16 atoms, spin-polarised): 20 s (3×3×3 k-mesh) and 22 s (4×4×4 k-mesh, light settings) on 4 vCPUs (Intel Xeon).", "r²SCAN single point, 13 runs (spin-polarised): from 8 s (16 atoms, 4×4×4 k-mesh, light settings) to 15 min (64 atoms, 256 k-points) on 16 vCPUs, summing to 26 min.", "r²SCAN relaxation, 3 runs (spin-polarised): from 29 s (16 atoms, 5×5×5 k-mesh, 5 steps) to 9.6 min (64 atoms, 30 k-points, 8 steps) on 16 vCPUs (Intel Xeon), summing to 13 min.", "r²SCAN single point with band energies, 2 runs (16 atoms, 1,024 k-points, spin-polarised): 52 s (bands at 91 k-points) and 68 s (bands at 14 k-points) on 16 vCPUs.", "Together these used 11 vCPU-hours."]}}